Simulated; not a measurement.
{"formula": "Ti5NbMn4", "space_group": "P4/mmm", "property": "magnetocrystalline anisotropy and orbital moments", "method": {"name": "r²SCAN with spin–orbit coupling, in the projected form, by second variation, summed by tetrahedra", "program": "dft", "known_error": "On 20 ferromagnetic metals in our tests, given their measured structures and orders, it had the measured easy direction for 16 and the anisotropy constant within a factor of two for 10, but another order can reverse its sign. r²SCAN has no unique form for spins that can tilt. On 60 random magnets with small cells, in the DFT code but with smearing, older PAW data and coarser k-meshes, the spin–orbit part in its multicollinear form, which we trust less, differed from the projected form's by a median of 21%, and had the other sign for 6. In the projected form, second variation came within 10% of self-consistent runs for 56 of the 58 of those that had both."}, "notes": ["The anisotropy is for 0 K, and includes the dipolar energy. We haven't tested the orbital moments against measurements.", "The remaining notes are on the crystal's structure and ground state.", "r²SCAN can give a metal moments that are too large, or that the real one lacks, and can choose the wrong order."], "caution": "The crystal's structure or ground state is in some doubt; see the notes after the results.", "structure": {"cell": {"a": 3.005, "c": 15.97}, "sites": [["Ti", "1a", 0, 0, 0], ["Ti", "2g", 0, 0, 0.1932], ["Ti", "2g", 0, 0, 0.3748], ["Nb", "1d", 0.5, 0.5, 0.5], ["Mn", "2h", 0.5, 0.5, 0.0949], ["Mn", "2h", 0.5, 0.5, 0.2857]], "relaxed_in": "r²SCAN", "starting_structure": "a calculated one from the Alexandria database"}, "values": {"anisotropy_constant_MJ_per_m3": -0.084, "anisotropy_energy_meV_per_magnetic_atom": -0.019, "easy_plane_at_right_angles_to": "c", "direction_is_clear_of_the_k_point_error": true, "orbital_moments_μB": {"spins along c": {"Ti1": -0.009, "Ti2": -0.008, "Ti3": -0.006, "Mn1": 0.01, "Mn2": 0.011}, "spins along a": {"Ti1": -0.01, "Ti2": -0.008, "Ti3": -0.007, "Mn1": 0.01, "Mn2": 0.011}}}, "ground_state": {"method": "r²SCAN", "program": "dft", "energy_above_hull_meV_per_atom": 19, "magnetic_order": "antiferromagnetic", "kind_of_order_is_decided_in_this_method": false}, "notes_on_the_results": {"notes": ["In the calculated order, spins are parallel out to 6.78 Å, and opposed in all of the Mn2–Mn2 pairs at 6.84 Å and in none of the Mn1–Mn1 pairs at 7.37 Å. An element's sites are numbered as they come in the structure. The real crystal's pattern can be another.", "Spin–orbit coupling is added to the collinear state by second variation. In r²SCAN the spin moments within atomic spheres are Ti1 ±0.85, Ti2 ±0.68, Ti3 ±0.34, Mn1 ±2.22, Mn2 ±1.19 μB. The magnetic atoms are taken to be those of Mn1 and Mn2.", "The spins lie in the plane at right angles to c. Along c they cost 0.0190 meV per magnetic atom more, so K = −0.084 MJ/m³, to within about 0.003 from the k-points and how they are summed.", "In meV per magnetic atom, the energy along a less that along c is made of −0.0055 from spin–orbit coupling in second variation with smearing, −0.0014 from removing the smearing and −0.0121 from the dipolar fields between the atoms (without a sample's shape). Half the change in each element's spin–orbit energy is Ti −0.0005, Nb −0.0017, Mn −0.0036. That splits what two elements cause together equally between them, and would add up to the first part if second order were exact.", "Orbital moments are means over a site's atoms, projected on orthogonalised (Löwdin) atomic orbitals, in second variation, and positive where parallel to the atom's spin.", "The dipolar part is summed over the spin density of the run without spin–orbit coupling. It leaves out each atom's field on itself, taking an atom to be all the points that lie nearest to it. With touching spheres as the atoms, it would be −0.0120 meV per magnetic atom, in place of −0.0121.", "In its projected form, r²SCAN sees the spin density only along the direction that is being tested, so a tilt of the spins away from that direction has no exchange field.", "The finest k-mesh has 1,296 points. The directions' energies are summed on it by tetrahedra, which have no smearing but converge more slowly with the k-mesh. The density, the spin and orbital moments and the elements' shares have a Gaussian smearing of 0.1 eV. The PAW data and the cutoff, of 528 eV, are the defaults of the DFT code.", "The remaining notes are on the crystal's structure and ground state.", "The magnetic order is undecided, since the lowest states are too close to rank with confidence."]}, "run_times": {"this_property": ["r²SCAN single point (20 atoms, 162 k-points, spin-polarised): 77 s on 8 vCPUs (Intel Xeon).", "NumPy and SciPy, dipolar sum over the spin density: 13 s on 8 vCPUs (Intel Xeon).", "r²SCAN single point with force-theorem magnetic anisotropy, continued from the converged state, 2 runs (20 atoms, 162 k-points, spin-polarised): 3.5 min and 11 min (1,296-point k-mesh for the non-self-consistent bands) on 8 vCPUs (Intel Xeon).", "Together these used 2.2 vCPU-hours."]}}